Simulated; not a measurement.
{"property": "capture of carriers at a defect's level", "host": "α-Al₂O₃", "formula": "Al2O3", "space_group": "R-3c", "defect": "a vacancy of Al next to an interstitial H", "symbol": "v_Al–H_i", "level": "(0/-1)", "series": ["Capture at the levels of v_Al–H_i in α-Al₂O₃", "Capture at the (0/-1) level of v_Al in α-Al₂O₃, alone and with a neighbouring defect", "Capture at the (0/-1) level of H_i in α-Al₂O₃, alone and with a neighbouring defect"], "method": "Every value is calculated by DFT, and not measured, in our plane-wave PAW DFT code. Each is under its method's name: the screened hybrid HSE06; DD-r²SCAN, which is r²SCAN with a share of 1/ε∞ = 0.322 of unscreened exact exchange; the middle-range hybrid HISS; or plain r²SCAN, whose gap is too narrow. The cell has 190 sites, on r²SCAN's lattice, with one mean-value k-point and smooth cutoffs centred on 510 eV (HSE06 and HISS) and 540 eV (DD-r²SCAN and r²SCAN). Each charge's start came from a search of many sites, shapes and spins in r²SCAN and HSE06, on an earlier build. HSE06 relaxed those starts. To find two states that a downhill path joins, one charge's structure is then given the other charge and relaxed. Each method relaxed both states at those spins, and followed each along the line through the minima, with closed shells kept unpolarised. Lower electronic states were searched for at both minima's structures, and not at the other points. The points take a looser SCF tolerance than the default, which moved a test's energy by under 0.2 meV. Where the carrier leaves its orbital on the defect, the difference of the two curves is extended as a straight line. Levels have Kumagai and Oba's correction (Phys. Rev. B 89, 195205), and count from that method's own band edges. The ions beyond the cell are added, as a second vibration that a point charge displaces, to the relaxation energies, Huang–Rhys factors, light, barriers and cross-sections. Cross-sections follow Alkauskas, Yan and Van de Walle (Phys. Rev. B 90, 075202), on each method's anharmonic curves. All take HSE06's electron–phonon coupling with the bands within 26 meV of the edge, uncorrected for the cell's charge, and a point charge's Sommerfeld factor at HSE06's harmonic mean mass. That analysis is by our own code. There is no spin–orbit coupling, dispersion term, vibrational entropy or narrowing of the gap by vibrations.", "lab_check": {"result": "This kind missed most of the marks that were set before it was compared with measurements. Only its levels passed. The figures are HSE06's, mostly for Si, Ge and GaN, and no gate oxide or silicon nitride was checked.", "levels": "Passed in HSE06 and DD-r²SCAN, and missed in the other two. 55 of 57 were found, and missed by 0.13 eV on average (10% of the gap), and by up to 0.67. DD-r²SCAN's missed by 0.13, HISS's by 0.18 and r²SCAN's by 0.28. Differences within a host missed by 0.14 eV, which is 90% of their mean size, though those over 0.2 eV had the right sign in 93% of pairs. The only three in oxides (Ga₂O₃ and ZnO) were all about 0.4 eV too shallow (34 to 71% of their depth). HSE06's gaps of GaN and AlN are 8% too narrow, and the other hybrids' 5 to 16% too wide. Oxides' gaps may be further off.", "relaxation_energies": "Missed. 20 were too large by 0.17 eV on average (53% of the measured mean), as an offset and not a factor, and the other hybrids' were larger still. In GaN about 0.07 eV of that comes from how the measured ones are defined. Changes within a host were good to 28%, and those over 0.1 eV had the right sign in 96% of pairs. Ten phonon energies were 37% too low, largely as they leave out the ions beyond the cell.", "light": "Missed. All 16 energies were too low, by 0.45 eV on average (17%; DD-r²SCAN's missed by 12% and HISS's by 11%) and by up to 1.3 in ZnO, though changes over 0.2 eV within a host all had the right sign. Ten widths in GaN were within 11% on average, but their order was unreliable.", "cross_sections": "Missed badly. 30 of 44 got a value. The 16 that release under three times their relaxation energy were off by a median factor of 10, and by up to 10⁵. The other 14 were off by a median factor of about 6,000, and by up to 10¹⁰ or more, nearly all too low, as were all 7 at attractive centres.", "barriers": "Missed. The cross-sections' own had a value for only 11, which missed by 0.02 eV on average, or as much as their size. Of the 16 classical barriers on the curves, 8 were under 0.1 eV, and the rest were 0.12 to 2.3 eV. So a high barrier or a small cross-section here doesn't show that the real capture is slow."}, "known_error": "A random sample, of 69 levels of 25 defects, was repeated in HSE06 in a cell about twice as large, at one k-point. In gaps over 2 eV the levels moved by 0.3% of the gap on average, the relaxation energies by 1.5% of their mean and the barriers by 5% of theirs. In narrower gaps those were 1.3%, 7% and 27%, the last mostly in a few cases. Cross-sections typically moved under twofold, but at worst by over 10⁵ (in Ge). By the later, fuller set of those repeats, about one in nine distances between the minima, and one in seven Huang–Rhys factors, moved by 10% or more. Searching 26 crossings in all coordinates changed their barriers by about 20% of their mean, and lowered 5 by over 0.1 eV. In a small cell, VASP's HSE06 repeated 172 sums of the two relaxation energies to 0.3% of their mean in the wider gaps, and to 0.5% in the narrower. In one more it ended in another electronic state, and was 55% higher. A barrier that rests on an extended curve is rough. Searching 61 defects again, with three times the random moves, found a lower state at 7 of their 183 stable charges (4%).", "definitions": "Q is the mass-weighted distance along the straight line from the higher charge's minimum (x = 0) to the lower's (x = 1). A charge's relaxation energy is its energy at the other's structure above its own minimum. Its phonon energy is from the cell's curvature along Q about that minimum, and its Huang–Rhys factor counts the phonons in its relaxation. A barrier on the curves is the least classical energy at which the two states meet, with the carrier at its band's edge. Tunnelling or a crossing off the line can make a real activation energy far lower, and a repulsive centre's field adds to it. Marcus's is (released − λ)²/4λ, for the mean relaxation energy λ, where the two are within twofold. A capture is inverted if it releases more than the final charge's relaxation energy. Light's energies are vertical ones, between the level and that band's edge. They're given where they lie in the gap and both charges keep the carrier on the defect, and don't show that it glows. A width is at half height, for a Gaussian. It takes one vibration along the line for all those in the cell, and so is narrower than they would give wherever soft and stiff ones both take part. A cross-section is for direct capture by many phonons alone, into one final structure, and is the coefficient over √(3kT/m), with the density-of-states mass. It leaves out capture through excited or hydrogen-like states, other vibrations, Auger capture and light, so a real one can be far larger. The carrier is taken to be in its band, though many oxides trap holes by themselves. A host's atom between the sites, with an empty site beside it, has sometimes just swung aside by about 1 Å, with its bonds whole. A small v is a vacancy.", "notes_with_values_in_HSE06_unless_they_name_another_method": ["Some of these results are doubtful; see the notes after them."], "band_gap_eV": {"HSE06": 8.11, "DD-r²SCAN": 10.15, "HISS": 9.45, "r²SCAN": 7.15}, "level_above_valence_band_eV": {"HSE06": 1.38, "DD-r²SCAN": 2.47, "HISS": 1.92, "r²SCAN": 0.74}, "distance_between_the_minima_u½Å": {"HSE06": 1.53, "DD-r²SCAN": 1.65, "HISS": 1.65, "r²SCAN": 1.19}, "longest_move_of_an_atom_Å": {"HSE06": 0.17, "DD-r²SCAN": 0.2, "HISS": 0.2, "r²SCAN": 0.13}, "part_of_each_relaxation_energy_from_ions_beyond_the_cell_eV": 0.39, "states": [{"charge": 0, "net_spin_μB": 2, "structure_in_HSE06": "One H lies between the sites, with 1 O at 0.97 Å. A 6-fold site of Al is empty, 1.06 Å from the H.", "relaxation_energy_eV": {"HSE06": 1.1, "DD-r²SCAN": 1.58, "HISS": 1.56, "r²SCAN": 0.66}, "phonon_energy_meV": {"HSE06": 58, "DD-r²SCAN": 61, "HISS": 61, "r²SCAN": 50}, "Huang_Rhys_factor": {"HSE06": 16.0, "DD-r²SCAN": 23.0, "HISS": 23.0, "r²SCAN": 9.0}}, {"charge": -1, "net_spin_μB": 1, "structure_in_HSE06": "One H lies between the sites, with 1 O at 0.98 Å. A 6-fold site of Al is empty, 1.06 Å from the H.", "relaxation_energy_eV": {"HSE06": 1.23, "DD-r²SCAN": 1.67, "HISS": 1.67, "r²SCAN": 0.72}, "phonon_energy_meV": {"HSE06": 64, "DD-r²SCAN": 66, "HISS": 66, "r²SCAN": 52}, "Huang_Rhys_factor": {"HSE06": 17.0, "DD-r²SCAN": 23.0, "HISS": 23.0, "r²SCAN": 10.0}}], "electron_capture": {"reaction": "v_Al–H_i(0) + e⁻ → v_Al–H_i(-1)", "centre": "neutral", "energy_released_eV": {"HSE06": 6.73, "DD-r²SCAN": 7.68, "HISS": 7.53, "r²SCAN": 6.41}, "barrier_rests_on_an_extended_curve_in": "HSE06, DD-r²SCAN and HISS", "barrier_on_the_curves_eV": {"HSE06": "over 2.5", "DD-r²SCAN": "over 2.5", "HISS": "over 2.5", "r²SCAN": "over 2.5"}, "Marcus's_barrier_eV": {"HSE06": "over 2.5", "DD-r²SCAN": "over 2.5", "HISS": "over 2.5", "r²SCAN": "over 2.5"}, "emitted_light_eV": {"HSE06": 5.5, "DD-r²SCAN": 6.01, "HISS": 5.85, "r²SCAN": 5.69}, "its_width_at_0_K_eV": {"HSE06": 0.6, "DD-r²SCAN": 0.76, "HISS": 0.74, "r²SCAN": 0.54}, "absorbed_light_that_frees_the_carrier_eV": {"HSE06": 7.83, "DD-r²SCAN": 9.25, "HISS": 9.09, "r²SCAN": 7.08}, "doubts_on_the_cross_section": "In HSE06 the capture releases over three times its relaxation energy, where one vibration gives far too little, and other routes usually take over.", "direct_multiphonon_cross_section_at_300_K_cm²": {"HSE06": "under 1e-24", "DD-r²SCAN": "under 1e-24", "HISS": "under 1e-24", "r²SCAN": "under 1e-24"}, "in_HSE06": {"coupling_eV_per_u½Å": 0.0071, "coupling_taken_at": "v_Al–H_i(0)", "Sommerfeld_factor_at_300_K": 1.0}}, "hole_capture": {"reaction": "v_Al–H_i(-1) + h⁺ → v_Al–H_i(0)", "centre": "attractive", "energy_released_eV": {"HSE06": 1.38, "DD-r²SCAN": 2.47, "HISS": 1.92, "r²SCAN": 0.74}, "barrier_rests_on_an_extended_curve_in": "HSE06, DD-r²SCAN, HISS and r²SCAN", "barrier_on_the_curves_eV": {"HSE06": 0.01, "HISS": 0.03, "r²SCAN": 0.0}, "Marcus's_barrier_eV": {"HSE06": 0.01, "DD-r²SCAN": 0.11, "HISS": 0.01, "r²SCAN": 0.0}, "emitted_light_eV": {"HSE06": 0.28, "DD-r²SCAN": 0.9, "HISS": 0.36, "r²SCAN": 0.07}, "absorbed_light_that_frees_the_carrier_eV": {"HSE06": 2.61, "DD-r²SCAN": 4.14, "HISS": 3.59, "r²SCAN": 1.46}, "doubts_on_the_cross_section": "A value over 2.0e-14 cm² passes what s-wave scattering allows at 300 K, so it only shows that the capture is very fast.", "direct_multiphonon_cross_section_at_300_K_cm²": {"HSE06": 1.1e-13, "DD-r²SCAN": 7.1e-15, "HISS": 8.1e-14, "r²SCAN": 8.8e-14}, "its_range_among_the_hybrids_in_decades": 1.2, "in_HSE06": {"coupling_eV_per_u½Å": 0.037, "coupling_taken_at": "v_Al–H_i(0)", "Sommerfeld_factor_at_300_K": 15.0, "coefficient_at_300_K_cm³_per_s": 8.6e-07, "cross_section_cm²": {"150 K": 2.2e-13, "450 K": 7e-14}, "its_activation_energy_near_300_K_eV": -0.03}}, "agreement_between_methods": {"the_level_lies": {"in the gap's lower half": "HSE06, DD-r²SCAN, HISS and r²SCAN"}, "the_lower_barrier_on_the_curves_is": {"the hole's": "HSE06, DD-r²SCAN, HISS and r²SCAN"}, "the_electron's_capture_is": {"inverted": "HSE06, DD-r²SCAN, HISS and r²SCAN"}, "the_hole's_capture_is": {"inverted": "HSE06, DD-r²SCAN, HISS and r²SCAN"}, "range_of_λ_among_the_hybrids_as_percent_of_its_mean": 31}, "atoms_in_HSE06": {"orbital_that_takes_the_carrier": "By Löwdin's projections at x = 0.5 and one k-point, which can make like atoms differ, it has 60% on O6 (mostly p), 10% on O10 (mostly p) and 6% on O2 (mostly p), and 3% on the half of the atoms that is furthest from the defect.", "bonds_and_near_distances_that_change_most_Å_from_0_to_-1": ["O9–Al3 1.944 → 2.109", "O6–Al2 1.987 → 1.844", "Al3–O6 1.895 → 1.767", "Al4–O6 1.873 → 1.766", "Al2–O7 1.873 → 1.973", "Al4–O11 1.879 → 1.969", "O1–O6 4.018 → 3.943", "O3–O6 2.982 → 2.917", "O4–O5 2.633 → 2.675"], "shortest_distances_between_a_vacancy's_neighbours_Å": ["O–O 2.63 → 2.68 (2.53 in the perfect crystal)", "O–O 2.69 → 2.66 (2.53 in the perfect crystal)", "O–O 2.69 → 2.69 (2.53 in the perfect crystal)", "O–O 2.76 → 2.75 (2.62 in the perfect crystal)", "O–O 2.80 → 2.80 (2.62 in the perfect crystal)", "O–O 2.81 → 2.83 (2.62 in the perfect crystal)"], "columns": "atom | place at x = 0, in Å from the defect's middle | move to x = 1, in Å | moments at x = 0 and 1, in μB | Bader charges likewise", "nearest_atoms": ["H1 | -0.24 -0.27 0.39 | -0.01 0.01 -0.01 | 0.00 0.00 | 0.64 0.64", "O1 | -0.69 -1.13 0.47 | 0.00 0.01 0.00 | 0.00 0.00 | -1.53 -1.53", "O2 | -0.48 1.83 0.50 | -0.02 -0.01 0.02 | 0.05 0.02 | -1.66 -1.68", "O3 | 2.11 0.16 0.47 | 0.02 -0.01 0.01 | 0.72 0.71 | -1.06 -1.07", "O4 | 1.01 -1.03 -1.83 | 0.00 -0.05 0.01 | 0.03 0.01 | -1.68 -1.70", "O5 | -1.28 0.26 -1.84 | -0.03 -0.01 0.01 | 0.01 0.00 | -1.70 -1.71", "O6 | 1.01 1.66 -1.87 | 0.02 -0.08 0.05 | 0.74 0.01 | -1.04 -1.70", "Al1 | -2.09 -1.04 -0.93 | -0.01 -0.01 0.00 | 0.00 0.00 | 2.59 2.59", "Al2 | 0.20 0.20 -2.95 | 0.05 0.06 0.11 | 0.01 0.00 | 2.59 2.59", "Al3 | 0.19 2.98 -0.79 | 0.05 -0.15 -0.07 | 0.01 0.00 | 2.59 2.59", "Al4 | 2.73 1.63 -2.62 | -0.10 0.01 0.04 | 0.01 0.00 | 2.58 2.59", "O7 | -0.49 -1.25 -3.91 | 0.01 0.01 0.01 | 0.00 0.00 | -1.73 -1.72", "O8 | 4.05 -1.07 0.45 | 0.01 0.00 0.01 | 0.13 0.14 | -1.62 -1.62", "O9 | -0.49 4.31 0.46 | 0.01 -0.01 0.01 | 0.00 0.00 | -1.73 -1.72", "O10 | 1.89 2.89 -3.86 | 0.04 0.03 -0.07 | 0.10 0.00 | -1.65 -1.73", "O11 | 4.11 1.63 -3.90 | -0.01 0.01 0.01 | 0.00 0.00 | -1.73 -1.73"]}, "curves_in_HSE06": {"columns": "x | Q in u½Å | the cell's energy in eV above its own minimum, of v_Al–H_i(0) | of v_Al–H_i(-1). Brackets mark a point that the curve leaves out, as one charge's electrons are changing their state there or before it, and a dash one that wasn't obtained.", "points": ["-1.60 | -2.44 | 2.611 | –", "-1.19 | -1.81 | 1.407 | –", "-0.79 | -1.20 | 0.607 | (1.945)", "-0.39 | -0.60 | 0.148 | 1.323", "0.00 | 0.00 | 0.000 | 0.835", "0.25 | 0.38 | 0.058 | 0.535", "0.50 | 0.76 | 0.224 | 0.262", "0.75 | 1.14 | 0.472 | 0.069", "1.00 | 1.53 | (0.706) | 0.000", "1.36 | 2.07 | (1.040) | 0.152", "1.71 | 2.61 | (1.587) | 0.612", "2.06 | 3.15 | – | 1.413", "2.42 | 3.70 | – | 2.616"]}, "host_crystal": {"primitive_cell_Å": ["-4.7596 0.0000 0.0000", "2.3798 -4.1219 0.0000", "-2.3798 1.3740 4.3321"], "supercell_matrix": [[-2, -3, -1], [0, 2, -1], [3, 0, -1]], "nearest_image_Å": 12.7, "means_over_directions_in_r²SCAN": {"optical_permittivity": 3.1, "static_permittivity": 10.1, "mean_longitudinal_optical_phonon_meV": 108}, "masses_of_one_band_and_valley_in_HSE06": {"electron": {"density_of_states": 0.38, "harmonic_mean": 0.38}, "hole": {"density_of_states": 2.1, "harmonic_mean": 0.9}}}, "notes_on_the_results": {"notes_with_values_in_HSE06_unless_they_name_another_method": ["In the search for starts v_Al–H_i(0) had another spin within 0.1 eV, so its spin is undecided.", "In HSE06 and r²SCAN the carrier moves to other atoms on the way to the conduction band, and the curves follow it. Its first orbital might give a lower barrier.", "In HSE06 the carrier changes its orbital on the defect between the minima. The curves keep to one orbital, so barriers beyond that change are less sure."]}, "run_times": ["HSE06 relaxation and search for lower electronic states in our DFT code, 3 runs (190 atoms): 22 to 37 s each on one H100.", "HSE06 in our DFT code: both charges' relaxations, the points of both curves, and the searches for lower electronic states (190 atoms): 194 s on one H100.", "HSE06 relaxation of the perfect supercell, and band edges in the primitive cell, in our DFT code (190 atoms): 22 s on one H200.", "HSE06 electron–phonon couplings with the band edges in our DFT code (190 atoms): 145 s on one H100.", "DD-r²SCAN in our DFT code: both charges' relaxations, the points of both curves, and the searches for lower electronic states (190 atoms): 284 s on one H100.", "DD-r²SCAN relaxation of the perfect supercell, and band edges in the primitive cell, in our DFT code (190 atoms): 14 s on one H200.", "HISS in our DFT code: both charges' relaxations, the points of both curves, and the searches for lower electronic states (190 atoms): 238 s on one H100.", "HISS relaxation of the perfect supercell, and band edges in the primitive cell, in our DFT code (190 atoms): 28 s on one H200.", "r²SCAN in our DFT code: both charges' relaxations, the points of both curves, and the searches for lower electronic states (190 atoms): 1,182 s on 32 vCPUs (AMD EPYC 9755).", "r²SCAN relaxation of the perfect supercell, and band edges in the primitive cell, in our DFT code (190 atoms): 12 s on 32 vCPUs (AMD EPYC)."]}